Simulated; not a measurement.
{"formula": "CuIr2O6", "space_group": "P4_2/mnm", "property": "vacancy", "of": {"defect": "Ir vacancy", "charge": 0}, "method": {"name": "r²SCAN supercell, relaxed in a fixed cell", "program": "dft", "known_error": "In 25 pure metals the vacancy's energy was 0.3 eV from the measured one on average and up to 1.1 eV off; no alloy or metallic compound was checked, and of magnetic compounds only two oxides, whose O vacancies were 0.3 and 0.9 eV too high."}, "notes": ["The values leave out spin–orbit coupling.", "The remaining notes are on the crystal's structure and ground state.", "Without a U, r²SCAN can turn an insulating oxide or halide with moments into a metal.", "r²SCAN can give a metal moments that are too large, or that the real one lacks, and can choose the wrong order."], "caution": "The crystal's structure or ground state is in some doubt; see the notes after the results.", "values": {"formation_energy_with_its_atom_put_in_its_element_eV": null, "element_as": null, "change_of_net_moment_muB": null}, "structure": {"cell": {"a": 4.479, "c": 9.284}, "sites": [["Cu", "2a", 0, 0, 0], ["Ir", "4e", 0, 0, 0.3327], ["O", "4f", 0.3095, 0.3095, 0], ["O", "8j", 0.3028, 0.3028, 0.3314]], "relaxed_in": "r²SCAN", "starting_structure": "a guess, made by putting other elements into another crystal's structure, and relaxing or resizing it with learned potentials"}, "ground_state": {"method": "r²SCAN", "program": "dft", "energy_above_hull_meV_per_atom": 0, "magnetic_order": "antiferromagnetic"}, "notes_on_the_results": {"notes": ["Its energy isn't settled. It changes the moments of atoms over 5.3 Å away by up to 0.3 μB, so the supercell has left the crystal's magnetic state. In a supercell of 108 atoms that repeats every 10.0 Å, the calculation gave 5.73 eV for the vacancy, against fcc Ir (space group Fm-3m). The cell's net moment changed by 1.41 μB. A lone vacancy's energy in this crystal may be very different, so nothing here counts as a value. A learned potential (PET-OMat) gave DFT its first guess.", "The remaining notes are on the crystal's structure and ground state.", "In its magnetic order, a distortion strains the crystal by up to 0.4% and shifts atoms by up to 0.03 Å, which is averaged out in the structure that is given."]}, "run_times": {"this_property": ["The learned potential PET-OMat, relaxations of a supercell with a vacancy (107 atoms, 1 defect position): 1.9 min on 16 vCPUs (AMD EPYC).", "r²SCAN relaxation in a fixed cell, 2 runs (18 k-points, spin-polarised, 5 steps): 12 min (108 atoms) and 15 min (107 atoms) on 16 vCPUs (Intel Xeon).", "r²SCAN single point, 3 runs (spin-polarised): from 32 s (36 atoms, 54 k-points) to 8.5 min (36 atoms, 450 k-points) on 16 vCPUs (Intel Xeon), summing to 15 min.", "r²SCAN single point (107 atoms, 150 k-points, spin-polarised): 31 min on 32 vCPUs (Intel Xeon).", "Together these used 28 vCPU-hours.", "Its runs, timed or not, include those on the perfect crystal, but not any shared ones behind its element's energy."]}}